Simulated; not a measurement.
{"formula": "ThNBr", "space_group": "P4/nmm", "property": "large polarons", "method": {"name": "r²SCAN+rVV10, by Fröhlich's model and Feynman's solution of it, from the band masses, the Born charges and the vibrations at Γ, with the response to a field in r²SCAN", "program": "dft", "known_error": "In our tests on six simple semiconductors and halides, the electrons' coupling lay within 20% of the value that follows from measurements in five (listed by Devreese, arXiv:cond-mat/0004497) and was half of it in CuCl (whose measured phonon we took from memory), and holes, edges of d or f bands and compounds of Pb, Bi or Po weren't tested."}, "notes": ["Spin–orbit coupling is left out. Where an edge is made of the levels of Th or Br, other than s levels, it can change that carrier's mass severalfold, and the other values change with the mass.", "Masses are in electron masses, at the polar phonons' energy from each band edge, and α is the Fröhlich coupling. The model leaves out short-range forces, which can trap a carrier whatever its α.", "Here k is in the reciprocal vectors of the cell that is given.", "The remaining notes are on the crystal's structure and ground state.", "The gap in r²SCAN+rVV10 is typically 20 to 30% too narrow, by our tests."], "caution": "The crystal's structure or ground state is in some doubt; see the notes after the results.", "values": {"electron_frohlich_coupling": 1.9, "electron_polaron_binding_meV": 84, "electron_polaron_mass_m_e": 0.98, "hole_frohlich_coupling": 2.8, "hole_polaron_binding_meV": 122, "hole_polaron_mass_m_e": 2.9, "mean_longitudinal_polar_phonon_meV": 44}, "structure": {"origin_choice": 2, "cell": {"a": 4.093, "c": 7.585}, "sites": [["Th", "2c", 0.25, 0.25, 0.1514], ["N", "2a", 0.75, 0.25, 0], ["Br", "2c", 0.25, 0.25, 0.6334]], "relaxed_in": "r²SCAN+rVV10", "starting_structure": "a calculated one from the Materials Project"}, "ground_state": {"method": "r²SCAN+rVV10", "program": "dft", "energy_above_hull_meV_per_atom": 0, "magnetic_order": "none"}, "notes_on_the_results": {"notes": ["ε∞ is 5.80 and ε₀ is 19.9, and 1/ε∞ − 1/ε₀, as a mean over directions, is 0.120. The longitudinal polar modes that screen most lie between 13 and 77 meV. One mean stands for them only roughly.", "Electrons, at Γ: the conductivity mass is 0.67, and α uses ⟨√m⟩² = 0.70. Summed over the polar modes, α is 1.90, and with a mean phonon of 43 meV the length √(ħ/2mω) is 11.3 Å. The polaron is bound by 83.7 meV, and its mass is 0.98.", "Holes, at a point near k = (0.29, 0.29, 0): the conductivity mass is 1.1, and α uses ⟨√m⟩² = 1.5. Summed over the polar modes, α is 2.80, and with a mean phonon of 42 meV the length √(ħ/2mω) is 7.8 Å. The polaron is bound by 122 meV, and its mass is 2.9. With the band's anisotropy, the coupling is taken to add to the polaron's mass as α = 4.01 would in a round band. By direction and band, the masses run from about 0.47 to 8.8 or more, so one mass stands for them only roughly.", "The remaining notes are on the crystal's structure and ground state.", "The crystal's strongest bonds, judged by their lengths, formed layers before its relaxation, and now form a three-dimensional network."]}, "run_times": {"this_property": ["r²SCAN+rVV10 finite-difference Γ-point phonons with their ground state (6 atoms, 64 k-points): 68 s on 4 vCPUs (Intel Xeon).", "r²SCAN DFPT permittivity and Born charges with their ground state (6 atoms, 64 k-points, further k-points of its own for the field's response): 13 s on 4 vCPUs (AMD EPYC).", "r²SCAN+rVV10 single point with band energies, 3 runs (6 atoms, 64 k-points): from 4 s (bands at 1 k-point) to 8 s (bands at 92 k-points) on 4 vCPUs (AMD EPYC), summing to 19 s.", "Together these used 6.7 vCPU-minutes."]}}